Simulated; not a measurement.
{"formula": "Pr5Si2O8(SeO3)3F", "space_group": "P-1", "property": "point defect", "of": {"defect": "F on O's site", "site": ["O", "2i", 0.3542, 0.6904, 0.3185]}, "method": {"name": "HSE06 supercell at one k-point, with the atoms held where r²SCAN left them after a search in PBEsol, and corrected for its size", "program": "VASP 6.6.1, with our DFT code for the band gap and the permittivities, and pydefect 0.10.1 for the correction"}, "notes": ["Only the nearest neighbours are listed, so longer bonds may be left out.", "The remaining notes are on the crystal's structure and ground state.", "Pr is calculated as trivalent, with its 4f electrons held in the core, so their moment and levels are left out. Its PAW file is pslibrary's, regenerated with an added f projector that was set by agreement with VASP.", "Pr's filled 4f level can really lie above the anions' bands, and narrow the gap greatly.", "The gap in r²SCAN is usually too narrow, unless a real 4f level lies inside it."], "caution": "Some of these results are doubtful; see the notes after them.", "structure": {"cell": {"a": 7.059, "b": 9.865, "c": 12.927, "alpha": 70.55, "beta": 76.87, "gamma": 69.47}, "sites": [["Pr", "2i", 0.0951, 0.1365, 0.3961], ["Pr", "2i", 0.298, 0.9738, 0.7365], ["Pr", "2i", 0.2983, 0.4185, 0.6228], ["Pr", "2i", 0.3107, 0.9197, 0.1441], ["Pr", "2i", 0.3524, 0.4701, 0.2605], ["Si", "2i", 0.1183, 0.7229, 0.3832], ["Si", "2i", 0.4779, 0.7941, 0.5287], ["Se", "2i", 0.0836, 0.6273, 0.8386], ["Se", "2i", 0.0869, 0.226, 0.8924], ["Se", "2i", 0.464, 0.2932, 0.0264], ["O", "2i", 0.0214, 0.9053, 0.3448], ["O", "2i", 0.0227, 0.0852, 0.8733], ["O", "2i", 0.0296, 0.6277, 0.3326], ["O", "2i", 0.0896, 0.6615, 0.5178], ["O", "2i", 0.0944, 0.8019, 0.7617], ["O", "2i", 0.0961, 0.3772, 0.2289], ["O", "2i", 0.143, 0.1614, 0.0221], ["O", "2i", 0.2456, 0.905, 0.526], ["O", "2i", 0.293, 0.5151, 0.78], ["O", "2i", 0.3224, 0.1947, 0.8112], ["O", "2i", 0.3542, 0.6904, 0.3185], ["O", "2i", 0.3626, 0.6732, 0.0881], ["O", "2i", 0.3778, 0.1703, 0.587], ["O", "2i", 0.4284, 0.1968, 0.3692], ["O", "2i", 0.4388, 0.692, 0.8711], ["O", "2i", 0.4537, 0.8987, 0.9499], ["O", "2i", 0.4916, 0.3879, 0.4418], ["F", "2i", 0.3468, 0.0482, 0.2565]], "relaxed_in": "r²SCAN", "starting_structure": "a calculated one from the Materials Project"}, "values": {"host_band_gap_eV": 5.58, "stable_charges": null, "transition_levels": [{"charges": "+1/-1", "above_valence_band_eV": null, "below_conduction_band_eV": null}]}, "ground_state": {"method": "r²SCAN", "program": "our DFT code", "energy_above_hull_meV_per_atom": 0, "magnetic_order_without_4f_moments": "none"}, "notes_on_the_results": {"notes": ["Charges from +1 to −1 were calculated, in a supercell of 112 atoms whose images lie 9.9 Å apart. There, at one mean-value k-point, away from Γ, VASP relaxed twelve defect structures with PBEsol, and then, with r²SCAN, the best at each charge that the defect held. A relaxation stops, often at its first step in the second functional, once it is predicted to gain under 4 meV more in the first or 8 meV in the second, and that gain is counted. One that runs out of steps may have up to 50 meV left. The size correction (after Kumagai and Oba) uses a static permittivity of 10.9 to 17.3 by axis. Of three sites it is on the one that is lowest at a charge of +1, by 0.54 and 0.54 eV in PBEsol. Its other charges were started only there, and on another site its levels may differ. Of the 17 sites that O has, only three were calculated.", "VASP then ran HSE06 on three of the defect's structures and on the perfect cell, with the atoms held. Those are the states that were stable in r²SCAN or might become so, and the hybrid hasn't tested any other charge. The valence-band top is the perfect cell's highest level, moved by r²SCAN's step from its k-point to the true top, and the gap of 5.6 eV is HSE06's by our DFT code. The 4f electrons of Pr are held in the core, so any band edge, level or trapping that they would bring is left out.", "The study in r²SCAN has these doubts. At a charge of −1, but for the move of the conduction-band bottom to HSE06's, electrons are bound hardly more deeply than in the perfect crystal, if at all, and may lie on the host. So that charge isn't counted. Whether a charge more negative than +1 is stable isn't known, since that turns on an energy that this method can't give. The hybrid ran only on its structures, so a level beside a charge of −1 isn't settled here either.", "As the Fermi level rises through the gap, the defect's charge seems to go from +1 to −1. (+1/−1) isn't settled, and came out 3.82 eV above the valence-band top and 1.76 eV below the conduction-band bottom. It takes more than one electron at once (negative U), and there the charge 0 lies 0.46 eV higher.", "Counting from the valence-band top, the study from r²SCAN's energies, in the same gap, has (+1/−1) at 3.82 eV. Not all of that study's levels are settled.", "At a charge of +1, it has 1 Si at 1.74 Å and 1 Pr at 2.59 Å, where O had 1 Si at 1.66 Å and 1 Pr at 2.49 Å. At a charge of −1, it has 1 Si at 1.72 Å, where O had 1 Si at 1.66 Å and 1 Pr at 2.49 Å (of which 1 Pr is now 2.70 Å away), and one O atom has moved 0.9 Å off its site.", "At a charge of −1, HSE06 leaves a force of 0.9 eV/Å, net of any in the perfect cell, on an atom, so that state might gain up to some tenths of an eV by relaxing.", "HSE06 often makes so wide a gap too narrow, by a few tenths of an eV or, in the widest, by over 2 eV, so levels may lie further from one edge or both than is given, and one just inside the true gap may be missed."], "on_the_method": {"known_error": "This sort of defect wasn't checked systematically, but donors' levels deeper than 0.1 eV were 0.3 eV from measured ones on average, and anion vacancies' 0.5 eV."}}, "run_times": {"this_property": ["Our DFT code, r²SCAN single point (56 atoms, 18 k-points): 17 s on 16 vCPUs (AMD EPYC).", "Our DFT code, HSE06 single point with band energies (56 atoms, 8 k-points, bands at 5 k-points): 8.6 min on 32 vCPUs (AMD EPYC).", "Our DFT code, r²SCAN single point with band energies (56 atoms, 24 k-points, bands at 4 k-points): 16 s on 16 vCPUs (AMD EPYC).", "Our DFT code, r²SCAN DFPT Γ-point phonons, permittivity and Born charges with their ground state (56 atoms, 18 k-points, 32-point k-mesh for the field's response in a reduced basis): 3.9 h on 16 vCPUs (AMD EPYC).", "pydefect, finite-size charge corrections, 13 runs: 2 to 3 s each on 4 vCPUs (AMD EPYC), summing to 32 s.", "Its runs, timed or not, include those on the perfect crystal, and the semilocal search for the defect's structures."]}}